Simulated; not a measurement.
{"material": "amorphous SiO₂/largely crystalline HfO₂ with an oxide layer of 50% Ac and 50% Hg", "family": "dipole layers between amorphous silica and largely crystalline hafnia", "design": {"dopant": "Hg", "codopant": "Ac", "share": 50}, "added_cations_1e14_per_cm2": {"Ac": 3.63, "Hg": 3.63}, "method": "Learned potentials made this structure. NEP89 quenched the two films, and PET-MAD relaxed them, and then, with every mass set to 25 u, melted the middle of the stack at 5000 K, held it at 3200 K for 4.5 ps, cooled it to 1400 K in 9 ps and then to 100 K, and relaxed it. r²SCAN at 500 eV (PAW, Γ point, dipole correction) then relaxed it for up to 12 steps, towards 0.12 eV/Å. Atoms tagged 0 stayed where the potentials put them, and those tagged 2 moved as one body. The undoped stacks' and crystalline oxides' values were calculated beforehand in the DFT code, with the same PAW files. A threshold shift is the vacuum step of a blank, which is the same stack with a layer of HfO₂, less this stack's.", "check_against_measurements": "This method missed its check: for six elements, differences between mean shifts were 0.32 V off, where 0.25 was allowed and predicting no change gives 0.44. That supports a large change's direction, and not its size. The other quantities are unchecked. No measured shift was compared for Ac. No measured shift was compared for Hg.", "limits": "There is no silicon channel, gate metal or fixed charge, and the layer was put at the interface by hand. The potentials have no explicit long-range electrostatics. PET-MAD's energies favour large dipoles more than r²SCAN's do, so it probably exaggerates differences between layers. The slab's free faces can set its gap. The melt's height is fixed by an assumed volume for each oxide, which the added thickness mostly repeats.", "note": "This is one small glass. Its step scatters from glass to glass by 0.6 to 1.2 V, depending on the layer, so only the mean of many is a prediction. A state's shares are as the DFT code divides it among the atoms, and another division would give other shares.", "zero_of_the_shifts": "The blank only adds HfO₂ to HfO₂, which should shift nothing, yet its vacuum step lies 0.26 ± 0.05 V from that of the stack with no layer, for an unknown cause. So the zero of these shifts is unsure by about that much, and those from the blank were mostly more negative than the measured ones.", "left_out_of_the_mean_because": "the gap was under 0.2 eV", "r2SCAN": {"vacuum_step_hafnia_less_silica_eV": -0.153, "slab_gap_eV": 0.034, "highest_filled_state_shares": {"Si": 0.0, "O": 0.96, "Hf": 0.04, "Ac": 0.0, "Hg": 0.0}, "lowest_empty_state_shares": {"Si": 0.01, "O": 0.56, "Hf": 0.02, "Ac": 0.0, "Hg": 0.4}, "threshold_shift_V": -1.929, "largest_force_left_eV_per_angstrom": 0.497, "dopants": {"Ac": {"effective_coordination_number": 5.87, "oxygen_bond_angstrom": 2.545, "share_of_its_oxygens_on_Si": 0.25, "share_of_its_oxygens_on_Hf": 0.8}, "Hg": {"effective_coordination_number": 2.18, "oxygen_bond_angstrom": 2.105, "share_of_its_oxygens_on_Si": 0.3, "share_of_its_oxygens_on_Hf": 0.9}}, "Si_O_Si_bridges": 44, "oxygens_on_one_Si": 8, "O_O_bonds": 0}, "structure_from_the_learned_potentials": {"cell_angstrom": [10.5, 10.5, 29.0], "elements": "Si Si Si O O Si O Si O O O O O Si O Si O Si O O O Si O O Si O O O O O Si Si Si O Si Si O Si O O O O Si O Si O O O O O Si Si O O O Si Si O O O Si O O Si O O O O O O O O Hf O O O Hf O O O O O O O O O O O Hf Hf O O O O Hf O Hf Hf Hf Hf Hf O O O O Hf O Hf O Hf Hf O O O O Hf O O Hf O Hf Hf Hf O O Hf Hf O Hf Hf O O O O Hf O O O O O O O O O O O Ac Ac O O Hg O Hg O Ac O O O O Ac Hg Hg", "tags": "100000100111101010100010000011111100110000011010001111111110111101101000122212212212222111111221112121211212122211211122211221112212212111221221111111111111111111", "positions_angstrom": [[4.403, 5.823, 11.822], [4.351, 6.326, 8.713], [2.448, 8.462, 7.865], [2.838, 4.144, 6.024], [7.627, 9.33, 5.167], [5.653, 1.527, 7.614], [5.068, 0.872, 8.922], [7.677, 0.293, 5.861], [6.146, 0.677, 6.295], [0.688, 4.419, 12.322], [7.883, 7.346, 12.38], [3.962, 6.326, 10.318], [2.877, 0.59, 14.258], [7.079, 5.138, 5.967], [7.227, 9.724, 10.43], [1.261, 4.443, 6.274], [2.024, 3.988, 10.194], [0.442, 7.311, 6.215], [4.664, 9.639, 10.723], [1.574, 8.473, 6.481], [0.241, 3.421, 5.473], [9.214, 2.897, 5.79], [8.488, 4.86, 12.012], [8.537, 1.519, 5.13], [8.112, 7.9, 5.797], [5.745, 7.101, 8.555], [7.882, 7.853, 7.418], [10.353, 6.924, 7.666], [9.941, 3.803, 10.074], [9.303, 10.359, 11.893], [0.079, 7.553, 9.176], [8.807, 10.026, 10.372], [7.541, 6.075, 11.476], [0.402, 6.162, 9.961], [7.291, 6.694, 8.407], [4.309, 4.074, 6.703], [6.339, 9.345, 12.891], [7.335, 8.285, 13.632], [3.362, 9.729, 8.212], [4.557, 2.524, 7.015], [8.149, 4.062, 5.405], [8.451, 0.153, 7.279], [8.473, 1.536, 8.147], [9.553, 8.658, 9.811], [3.877, 0.018, 9.551], [7.405, 5.312, 7.559], [1.451, 8.402, 9.138], [3.285, 7.091, 7.779], [7.002, 2.208, 8.217], [9.685, 7.836, 5.362], [6.04, 10.156, 11.494], [9.758, 3.907, 11.691], [7.864, 6.411, 9.9], [3.597, 4.412, 12.162], [9.365, 2.481, 12.307], [9.334, 1.023, 13.04], [1.741, 1.638, 13.904], [9.06, 0.921, 9.544], [0.3, 0.769, 13.775], [4.376, 4.826, 8.137], [2.133, 3.779, 11.801], [6.021, 5.478, 11.688], [2.132, 2.308, 12.461], [0.715, 4.615, 9.458], [0.984, 4.418, 7.894], [2.621, 0.773, 10.173], [5.99, 1.214, 11.846], [9.368, 2.627, 7.387], [6.534, 7.282, 14.624], [7.318, 6.586, 5.232], [1.026, 5.926, 5.637], [5.529, 4.662, 5.777], [2.668, 7.7, 19.194], [3.811, 6.465, 22.047], [6.298, 1.218, 23.806], [3.811, 9.964, 22.049], [10.076, 3.02, 19.164], [6.34, 6.465, 21.849], [1.093, 6.461, 21.87], [7.797, 5.975, 18.702], [6.297, 4.716, 23.804], [3.498, 1.211, 23.867], [5.036, 1.28, 20.224], [8.738, 8.212, 23.87], [1.052, 4.711, 23.826], [6.298, 8.221, 23.799], [9.067, 2.958, 22.055], [10.26, 5.3, 15.407], [5.633, 9.977, 19.445], [4.653, 6.673, 15.256], [7.333, 0.692, 19.201], [0.257, 4.37, 17.666], [5.61, 6.579, 17.206], [6.34, 9.972, 21.845], [2.349, 6.462, 23.45], [5.381, 1.306, 15.297], [9.675, 6.49, 19.278], [10.278, 3.395, 15.948], [10.185, 1.209, 22.35], [1.298, 0.502, 18.612], [7.59, 9.963, 23.434], [1.155, 7.488, 15.129], [1.094, 9.963, 21.869], [5.601, 2.811, 17.817], [1.409, 2.768, 14.983], [2.349, 2.96, 23.45], [10.038, 1.885, 17.352], [10.182, 4.709, 22.352], [10.048, 9.894, 18.138], [7.59, 6.462, 23.437], [2.349, 9.962, 23.45], [9.067, 9.96, 22.053], [9.881, 8.203, 20.262], [1.175, 6.405, 18.937], [6.342, 2.961, 21.847], [6.348, 2.829, 19.704], [1.709, 2.431, 19.126], [8.118, 3.128, 18.889], [7.59, 2.959, 23.436], [3.498, 8.212, 23.866], [4.929, 4.714, 22.33], [1.162, 6.238, 16.722], [5.898, 6.504, 19.219], [1.095, 2.956, 21.868], [3.813, 2.963, 22.051], [8.846, 9.879, 19.72], [3.953, 10.413, 15.901], [5.632, 4.645, 20.119], [4.928, 8.216, 22.328], [4.93, 1.214, 22.33], [7.226, 8.635, 19.339], [1.054, 8.213, 23.827], [8.736, 4.709, 23.868], [9.832, 7.166, 17.304], [10.183, 8.212, 22.352], [10.069, 1.113, 20.13], [3.777, 5.93, 19.162], [2.472, 7.833, 17.319], [1.054, 1.214, 23.827], [8.74, 1.208, 23.868], [10.034, 4.725, 20.241], [9.068, 6.461, 22.058], [3.496, 4.713, 23.865], [3.038, 5.445, 16.009], [4.134, 8.616, 15.207], [2.128, 0.227, 16.837], [6.17, 2.72, 13.592], [7.898, 5.858, 16.144], [4.108, 6.726, 13.116], [5.185, 10.22, 17.566], [2.001, 9.85, 11.553], [8.247, 3.417, 15.703], [2.775, 4.155, 19.366], [4.743, 8.154, 20.018], [7.366, 1.393, 16.752], [2.392, 9.678, 19.474], [8.546, 8.815, 14.554], [8.193, 1.129, 14.15], [5.649, 4.798, 14.923], [0.015, 9.337, 15.778], [2.027, 8.038, 13.288], [4.31, 4.004, 16.791]]}, "structure_after_r2SCAN": {"cell_angstrom": [10.5, 10.5, 29.0], "elements": "Si Si Si O O Si O Si O O O O O Si O Si O Si O O O Si O O Si O O O O O Si Si Si O Si Si O Si O O O O Si O Si O O O O O Si Si O O O Si Si O O O Si O O Si O O O O O O O O Hf O O O Hf O O O O O O O O O O O Hf Hf O O O O Hf O Hf Hf Hf Hf Hf O O O O Hf O Hf O Hf Hf O O O O Hf O O Hf O Hf Hf Hf O O Hf Hf O Hf Hf O O O O Hf O O O O O O O O O O O Ac Ac O O Hg O Hg O Ac O O O O Ac Hg Hg", "tags": "100000100111101010100010000011111100110000011010001111111110111101101000122212212212222111111221112121211212122211211122211221112212212111221221111111111111111111", "positions_angstrom": [[4.412, 5.727, 11.729], [4.351, 6.326, 8.713], [2.448, 8.462, 7.865], [2.838, 4.144, 6.024], [7.627, 9.33, 5.167], [5.653, 1.527, 7.614], [5.04, 0.893, 8.927], [7.677, 0.293, 5.861], [6.146, 0.677, 6.295], [0.634, 4.33, 12.289], [7.722, 7.29, 12.355], [3.919, 6.3, 10.287], [2.617, 0.275, 13.995], [7.079, 5.138, 5.967], [7.251, 9.695, 10.441], [1.261, 4.443, 6.274], [1.992, 3.948, 10.169], [0.442, 7.311, 6.215], [4.661, 9.551, 10.664], [1.574, 8.473, 6.481], [0.241, 3.421, 5.473], [9.214, 2.897, 5.79], [8.466, 4.855, 11.994], [8.537, 1.519, 5.13], [8.112, 7.9, 5.797], [5.745, 7.101, 8.555], [7.882, 7.853, 7.418], [10.353, 6.924, 7.666], [9.892, 3.808, 10.017], [9.43, 10.318, 11.822], [0.095, 7.536, 9.173], [8.824, 10.0, 10.334], [7.494, 6.028, 11.428], [0.411, 6.15, 9.964], [7.291, 6.694, 8.407], [4.309, 4.074, 6.703], [6.209, 9.292, 12.843], [7.186, 8.242, 13.603], [3.362, 9.729, 8.212], [4.557, 2.524, 7.015], [8.149, 4.062, 5.405], [8.451, 0.153, 7.279], [8.473, 1.536, 8.147], [9.554, 8.634, 9.776], [3.887, -0.017, 9.546], [7.405, 5.312, 7.559], [1.47, 8.383, 9.155], [3.285, 7.091, 7.779], [7.002, 2.208, 8.217], [9.685, 7.836, 5.362], [6.014, 10.118, 11.457], [9.702, 3.881, 11.629], [7.877, 6.4, 9.885], [3.54, 4.389, 12.146], [9.197, 2.457, 12.174], [9.218, 1.012, 12.925], [1.699, 1.584, 13.82], [9.061, 0.912, 9.534], [0.132, 0.966, 13.785], [4.376, 4.826, 8.137], [2.09, 3.734, 11.768], [6.004, 5.324, 11.562], [2.091, 2.242, 12.38], [0.694, 4.607, 9.444], [0.984, 4.418, 7.894], [2.613, 0.694, 10.218], [5.918, 1.176, 11.734], [9.368, 2.627, 7.387], [6.443, 7.278, 14.654], [7.318, 6.586, 5.232], [1.026, 5.926, 5.637], [5.529, 4.662, 5.777], [2.901, 7.49, 18.715], [3.807, 6.334, 21.758], [6.294, 1.088, 23.517], [3.807, 9.834, 21.76], [10.078, 2.89, 18.884], [6.337, 6.335, 21.561], [1.09, 6.33, 21.582], [7.928, 5.897, 18.496], [6.294, 4.586, 23.515], [3.495, 1.081, 23.578], [5.023, 1.133, 19.939], [8.734, 8.082, 23.581], [1.049, 4.581, 23.538], [6.294, 8.091, 23.511], [9.064, 2.828, 21.766], [10.357, 5.118, 15.048], [5.648, 9.841, 19.2], [4.595, 6.678, 15.466], [7.326, 0.532, 18.92], [0.164, 4.283, 17.362], [5.631, 6.526, 17.182], [6.336, 9.842, 21.557], [2.346, 6.332, 23.161], [5.172, 1.324, 15.055], [9.842, 6.369, 18.958], [10.288, 3.227, 15.685], [10.182, 1.079, 22.061], [1.295, 0.32, 18.432], [7.587, 9.833, 23.145], [1.005, 7.457, 14.751], [1.091, 9.833, 21.58], [5.58, 2.671, 17.563], [1.63, 2.676, 14.967], [2.346, 2.83, 23.161], [10.054, 1.732, 17.054], [10.179, 4.579, 22.063], [10.045, 9.76, 17.921], [7.587, 6.332, 23.148], [2.346, 9.832, 23.162], [9.063, 9.83, 21.764], [9.908, 8.058, 19.972], [1.308, 6.346, 18.442], [6.339, 2.831, 21.558], [6.361, 2.671, 19.42], [1.713, 2.273, 18.816], [8.134, 2.957, 18.602], [7.587, 2.829, 23.147], [3.494, 8.082, 23.577], [4.925, 4.584, 22.042], [1.167, 6.063, 16.302], [6.065, 6.374, 19.169], [1.091, 2.826, 21.579], [3.81, 2.833, 21.762], [8.838, 9.738, 19.497], [3.923, 10.357, 15.711], [5.768, 4.5, 19.864], [4.924, 8.086, 22.039], [4.926, 1.084, 22.041], [7.237, 8.475, 19.191], [1.05, 8.083, 23.538], [8.733, 4.579, 23.579], [9.899, 7.071, 16.944], [10.18, 8.082, 22.063], [10.081, 0.985, 19.86], [3.817, 5.708, 19.078], [2.958, 7.452, 16.789], [1.05, 1.083, 23.538], [8.736, 1.078, 23.58], [10.131, 4.61, 19.938], [9.064, 6.331, 21.769], [3.493, 4.583, 23.576], [2.991, 5.196, 15.647], [4.163, 8.629, 14.864], [2.107, 0.085, 16.629], [6.224, 2.809, 13.397], [7.918, 5.754, 15.986], [4.246, 6.74, 12.956], [5.16, 10.049, 17.302], [2.06, 9.892, 11.736], [8.27, 3.3, 15.382], [2.829, 3.947, 19.106], [4.769, 8.015, 19.772], [7.341, 1.254, 16.476], [2.392, 9.392, 19.115], [8.434, 8.814, 14.426], [8.006, 1.007, 13.93], [5.594, 4.838, 14.871], [-0.088, 9.342, 15.566], [2.492, 7.82, 13.352], [4.214, 3.716, 16.446]]}, "run_times": ["melt and quench of 2 cells with the learned potential PET-MAD, 64 runs (162 atoms): 2,187 to 12,971 s each on 4 vCPUs (AMD EPYC, Intel Xeon).", "r²SCAN relaxation, 117 runs (162 atoms): 395 to 4,771 s each on 16 vCPUs (AMD EPYC, Intel Xeon).", "HSE06 single point (162 atoms): 1,364 s on 16 vCPUs (AMD EPYC)."]}